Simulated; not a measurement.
{"material": "Si/Si₀.₆₈₇₅Ge₀.₃₁₂₅ on Si(110)", "family": "junctions of silicon, germanium and tin", "design": {"substrate": "Si", "face": "110", "first": "Si", "second": "Si0.6875Ge0.3125"}, "junction": "Si/Si₀.₆₈₇₅Ge₀.₃₁₂₅ on Si(110)", "substrate": "Si", "face": "110", "method": "VASP. Each layer is strained to the substrate's lattice and relaxed in r²SCAN+rVV10. Its band edges are HSE06's, plus the shift that spin–orbit coupling gives the valence edge in r²SCAN. A superlattice of the two, relaxed in r²SCAN, lines them up. An alloy's conduction edge is the centre of its lowest unfolded valley. Its valence edge comes from the centre of its cell's three top levels, split again by the standard three-band formula, with its parents' calculated splitting under this strain and the cell's own strength of spin–orbit coupling.", "check_against_measurements": {"summary": "Against 19 measured junctions on (001), the barrier for holes missed by 0.10 eV on average, which passed narrowly. Most were measured by only one laboratory each, 17 have pure silicon as one side, and only three differ in tin, by up to 10%. The four barriers for electrons all join silicon to alloys with at most 35% germanium, so those in germanium-rich or tin alloys are unchecked, as are junctions of germanium with its tin alloys, the (110) face and the gaps.", "properties": {"barrier for holes": {"bar": "met", "least_change_taken_as_resolved": "0.2 eV"}, "barrier for electrons": {"bar": "missed, with only four measured junctions against the six needed, though those were 0.05 eV off on average", "least_change_taken_as_resolved": "0.2 eV"}}}, "limits": "The atoms are at rest and the interfaces abrupt. Each layer is taken as coherent and uniform, whether or not it could be grown so. This method's gaps are mostly too small, by up to about 0.3 eV in cubic III–V compounds, 0.5 in cubic II–VI ones and 0.9 in ZnO, so it can close a narrow gap that is really open. Against the centre of the top levels in cells of 256 atoms, in r²SCAN without spin–orbit coupling, an alloy's valence edge was mostly within 0.04 eV, but up to 0.12 too low in alloys of very unlike anions, whose highest, partly localised level lay up to 0.18 above it. The small cell also mixes the valleys, so the conduction edge can lie 0.3 eV above the cell's lowest level, and is then uncertain by about 0.1.", "definition": "A barrier is the step in energy that a carrier meets in passing from the first layer into the second, as the mean of the superlattice's two interfaces. For electrons it is the second layer's conduction edge less the first's, and for holes the first layer's valence edge less the second's.", "barriers_eV": {"HSE06": {"electrons": 0.066, "holes": -0.324}, "HSE06 with spin–orbit coupling": {"electrons": 0.066, "holes": -0.341}}, "alignment_as_calculated": "of type II, with electrons in the first layer and holes in the second, whose edges lie 0.78 eV apart, though its smaller barrier is near enough to zero for the method's error to change the type", "first_layer": {"material": "Si", "cell": "four atoms", "unstrained_a_by_Vegards_law_A": 5.432, "mean_strain_in_plane_percent": 0.0, "strain_along_growth_axis_percent": -0.0, "mean_tensile_stress_in_plane_GPa": 0.0, "mean_bond_lengths_A": {"Si–Si": 2.352}, "band_gap_eV": {"HSE06": 1.138, "HSE06 with spin–orbit coupling": 1.123}, "HSE06_valleys_above_conduction_edge_eV": {"Δ": [-0.0, -0.0, 0.0], "X": [0.15, 0.15, 0.15], "L": [1.1, 1.1, 1.1, 1.1], "Γ": [2.18]}, "r2SCAN_splitting_of_top_two_valence_bands_eV": 0.0, "structure_before_relaxing": {"cell_A": [[3.841, 0.0, 0.0], [0.0, 5.432, 0.0], [0.0, 0.0, 3.841]], "symbols": ["Si", "Si", "Si", "Si"], "positions_A": [[0.0, 0.0, 0.96], [0.0, 1.358, 2.881], [1.92, 2.716, 2.881], [1.92, 4.074, 0.96]]}, "structure_after_relaxing": {"cell_A": [[3.841, 0.0, 0.0], [0.0, 5.432, 0.0], [0.0, 0.0, 3.841]], "symbols": ["Si", "Si", "Si", "Si"], "positions_A": [[0.0, 0.0, 0.96], [0.0, 1.358, 2.881], [1.92, 2.716, 2.881], [1.92, 4.074, 0.96]]}}, "second_layer": {"material": "Si0.6875Ge0.3125", "cell": "one special quasirandom structure of 32 atoms", "unstrained_a_by_Vegards_law_A": 5.5, "mean_strain_in_plane_percent": -1.24, "strain_along_growth_axis_percent": 0.41, "mean_tensile_stress_in_plane_GPa": -2.4, "mean_bond_lengths_A": {"Ge–Ge": 2.415, "Si–Ge": 2.379, "Si–Si": 2.343}, "band_gap_eV": {"HSE06": 0.88, "HSE06 with spin–orbit coupling": 0.848}, "HSE06_valleys_above_conduction_edge_eV": {"Δ": [0.13, 0.13, 0.0], "X": [0.22, 0.22, 0.05], "L": [0.96, 0.98, 0.77, 0.76], "Γ": [2.09]}, "splitting_of_top_two_valence_bands_from_its_parents_under_this_strain_eV": 0.068, "small_cells_own_highest_level_above_the_valence_edge_eV": -0.011, "structure_before_relaxing": {"cell_A": [[7.682, 0.0, 0.0], [0.0, 10.864, 0.0], [0.0, 0.0, 7.836]], "symbols": ["Si", "Si", "Ge", "Si", "Ge", "Si", "Ge", "Si", "Ge", "Si", "Si", "Si", "Si", "Si", "Si", "Si", "Si", "Si", "Si", "Si", "Si", "Ge", "Ge", "Ge", "Si", "Ge", "Si", "Si", "Ge", "Ge", "Si", "Si"], "positions_A": [[0.0, 0.0, 0.98], [0.0, 1.358, 2.939], [1.92, 2.716, 2.939], [1.92, 4.074, 0.98], [0.0, 0.0, 4.898], [0.0, 1.358, 6.857], [1.92, 2.716, 6.857], [1.92, 4.074, 4.898], [0.0, 5.432, 0.98], [0.0, 6.79, 2.939], [1.92, 8.148, 2.939], [1.92, 9.506, 0.98], [0.0, 5.432, 4.898], [0.0, 6.79, 6.857], [1.92, 8.148, 6.857], [1.92, 9.506, 4.898], [3.841, 0.0, 0.98], [3.841, 1.358, 2.939], [5.762, 2.716, 2.939], [5.762, 4.074, 0.98], [3.841, 0.0, 4.898], [3.841, 1.358, 6.857], [5.762, 2.716, 6.857], [5.762, 4.074, 4.898], [3.841, 5.432, 0.98], [3.841, 6.79, 2.939], [5.762, 8.148, 2.939], [5.762, 9.506, 0.98], [3.841, 5.432, 4.898], [3.841, 6.79, 6.857], [5.762, 8.148, 6.857], [5.762, 9.506, 4.898]]}, "structure_after_relaxing": {"cell_A": [[7.682, 0.0, 0.0], [0.0, 10.864, 0.0], [0.0, 0.0, 7.81]], "symbols": ["Si", "Si", "Ge", "Si", "Ge", "Si", "Ge", "Si", "Ge", "Si", "Si", "Si", "Si", "Si", "Si", "Si", "Si", "Si", "Si", "Si", "Si", "Ge", "Ge", "Ge", "Si", "Ge", "Si", "Si", "Ge", "Ge", "Si", "Si"], "positions_A": [[0.001, -0.004, 0.98], [-0.019, 1.343, 2.897], [1.92, 2.713, 2.925], [1.935, 4.089, 0.981], [-0.004, 0.004, 4.877], [0.004, 1.324, 6.865], [1.895, 2.735, 6.837], [1.886, 4.083, 4.876], [-0.003, 5.461, 0.984], [0.004, 6.819, 2.95], [1.896, 8.179, 2.923], [1.906, 9.504, 0.983], [0.02, 5.479, 4.875], [0.0, 6.815, 6.814], [1.901, 8.183, 6.839], [1.936, 9.487, 4.874], [3.84, -0.037, 1.004], [3.859, 1.321, 2.927], [5.761, 2.689, 2.9], [5.746, 4.068, 1.005], [3.844, -0.031, 4.852], [3.835, 1.297, 6.833], [5.784, 2.711, 6.864], [5.799, 4.059, 4.852], [3.844, 5.414, 0.981], [3.838, 6.815, 2.897], [5.787, 8.174, 2.926], [5.776, 9.5, 0.98], [3.822, 5.432, 4.878], [3.842, 6.809, 6.867], [5.783, 8.178, 6.836], [5.746, 9.481, 4.878]]}}, "superlattice_before_relaxing": {"cell_A": [[7.682, 0.0, 0.0], [0.0, 10.864, 0.0], [0.0, 0.0, 30.984]], "symbols": ["Si", "Si", "Si", "Si", "Si", "Si", "Si", "Si", "Si", "Si", "Si", "Si", "Si", "Si", "Si", "Si", "Si", "Si", "Si", "Si", "Si", "Si", "Si", "Si", "Si", "Si", "Si", "Si", "Si", "Si", "Si", "Si", "Si", "Si", "Si", "Si", "Si", "Si", "Si", "Si", "Si", "Si", "Si", "Si", "Si", "Si", "Si", "Si", "Si", "Si", "Si", "Si", "Si", "Si", "Si", "Si", "Si", "Si", "Si", "Si", "Si", "Si", "Si", "Si", "Si", "Si", "Ge", "Si", "Ge", "Si", "Ge", "Si", "Ge", "Si", "Si", "Si", "Si", "Si", "Si", "Si", "Si", "Si", "Si", "Si", "Si", "Ge", "Ge", "Ge", "Si", "Ge", "Si", "Si", "Ge", "Ge", "Si", "Si", "Si", "Si", "Ge", "Si", "Ge", "Si", "Ge", "Si", "Ge", "Si", "Si", "Si", "Si", "Si", "Si", "Si", "Si", "Si", "Si", "Si", "Si", "Ge", "Ge", "Ge", "Si", "Ge", "Si", "Si", "Ge", "Ge", "Si", "Si"], "positions_A": [[0.0, 0.0, 0.96], [0.0, 1.358, 2.881], [1.92, 2.716, 2.881], [1.92, 4.074, 0.96], [0.0, 0.0, 4.801], [0.0, 1.358, 6.722], [1.92, 2.716, 6.722], [1.92, 4.074, 4.801], [0.0, 0.0, 8.642], [0.0, 1.358, 10.563], [1.92, 2.716, 10.563], [1.92, 4.074, 8.642], [0.0, 0.0, 12.483], [0.0, 1.358, 14.404], [1.92, 2.716, 14.404], [1.92, 4.074, 12.483], [0.0, 5.432, 0.96], [0.0, 6.79, 2.881], [1.92, 8.148, 2.881], [1.92, 9.506, 0.96], [0.0, 5.432, 4.801], [0.0, 6.79, 6.722], [1.92, 8.148, 6.722], [1.92, 9.506, 4.801], [0.0, 5.432, 8.642], [0.0, 6.79, 10.563], [1.92, 8.148, 10.563], [1.92, 9.506, 8.642], [0.0, 5.432, 12.483], [0.0, 6.79, 14.404], [1.92, 8.148, 14.404], [1.92, 9.506, 12.483], [3.841, 0.0, 0.96], [3.841, 1.358, 2.881], [5.762, 2.716, 2.881], [5.762, 4.074, 0.96], [3.841, 0.0, 4.801], [3.841, 1.358, 6.722], [5.762, 2.716, 6.722], [5.762, 4.074, 4.801], [3.841, 0.0, 8.642], [3.841, 1.358, 10.563], [5.762, 2.716, 10.563], [5.762, 4.074, 8.642], [3.841, 0.0, 12.483], [3.841, 1.358, 14.404], [5.762, 2.716, 14.404], [5.762, 4.074, 12.483], [3.841, 5.432, 0.96], [3.841, 6.79, 2.881], [5.762, 8.148, 2.881], [5.762, 9.506, 0.96], [3.841, 5.432, 4.801], [3.841, 6.79, 6.722], [5.762, 8.148, 6.722], [5.762, 9.506, 4.801], [3.841, 5.432, 8.642], [3.841, 6.79, 10.563], [5.762, 8.148, 10.563], [5.762, 9.506, 8.642], [3.841, 5.432, 12.483], [3.841, 6.79, 14.404], [5.762, 8.148, 14.404], [5.762, 9.506, 12.483], [0.001, 10.86, 16.344], [7.663, 1.343, 18.261], [1.92, 2.713, 18.289], [1.935, 4.089, 16.345], [7.678, 0.004, 20.241], [0.004, 1.324, 22.229], [1.895, 2.735, 22.201], [1.886, 4.083, 20.24], [7.679, 5.461, 16.348], [0.004, 6.819, 18.314], [1.896, 8.179, 18.287], [1.906, 9.504, 16.347], [0.02, 5.479, 20.239], [0.0, 6.815, 22.178], [1.901, 8.183, 22.203], [1.936, 9.487, 20.238], [3.84, 10.827, 16.368], [3.859, 1.321, 18.291], [5.761, 2.689, 18.264], [5.746, 4.068, 16.369], [3.844, 10.833, 20.216], [3.835, 1.297, 22.197], [5.784, 2.711, 22.228], [5.799, 4.059, 20.216], [3.844, 5.414, 16.345], [3.838, 6.815, 18.261], [5.787, 8.174, 18.29], [5.776, 9.5, 16.344], [3.822, 5.432, 20.242], [3.842, 6.809, 22.231], [5.783, 8.178, 22.2], [5.746, 9.481, 20.242], [0.001, 10.86, 24.154], [7.663, 1.343, 26.071], [1.92, 2.713, 26.098], [1.935, 4.089, 24.155], [7.678, 0.004, 28.051], [0.004, 1.324, 30.039], [1.895, 2.735, 30.011], [1.886, 4.083, 28.05], [7.679, 5.461, 24.158], [0.004, 6.819, 26.123], [1.896, 8.179, 26.097], [1.906, 9.504, 24.157], [0.02, 5.479, 28.049], [0.0, 6.815, 29.988], [1.901, 8.183, 30.013], [1.936, 9.487, 28.048], [3.84, 10.827, 24.177], [3.859, 1.321, 26.101], [5.761, 2.689, 26.074], [5.746, 4.068, 24.179], [3.844, 10.833, 28.026], [3.835, 1.297, 30.007], [5.784, 2.711, 30.038], [5.799, 4.059, 28.026], [3.844, 5.414, 24.155], [3.838, 6.815, 26.071], [5.787, 8.174, 26.1], [5.776, 9.5, 24.153], [3.822, 5.432, 28.052], [3.842, 6.809, 30.041], [5.783, 8.178, 30.01], [5.746, 9.481, 28.051]]}, "superlattice_after_relaxing": {"cell_A": [[7.682, 0.0, 0.0], [0.0, 10.864, 0.0], [0.0, 0.0, 30.984]], "symbols": ["Si", "Si", "Si", "Si", "Si", "Si", "Si", "Si", "Si", "Si", "Si", "Si", "Si", "Si", "Si", "Si", "Si", "Si", "Si", "Si", "Si", "Si", "Si", "Si", "Si", "Si", "Si", "Si", "Si", "Si", "Si", "Si", "Si", "Si", "Si", "Si", "Si", "Si", "Si", "Si", "Si", "Si", "Si", "Si", "Si", "Si", "Si", "Si", "Si", "Si", "Si", "Si", "Si", "Si", "Si", "Si", "Si", "Si", "Si", "Si", "Si", "Si", "Si", "Si", "Si", "Si", "Ge", "Si", "Ge", "Si", "Ge", "Si", "Ge", "Si", "Si", "Si", "Si", "Si", "Si", "Si", "Si", "Si", "Si", "Si", "Si", "Ge", "Ge", "Ge", "Si", "Ge", "Si", "Si", "Ge", "Ge", "Si", "Si", "Si", "Si", "Ge", "Si", "Ge", "Si", "Ge", "Si", "Ge", "Si", "Si", "Si", "Si", "Si", "Si", "Si", "Si", "Si", "Si", "Si", "Si", "Ge", "Ge", "Ge", "Si", "Ge", "Si", "Si", "Ge", "Ge", "Si", "Si"], "positions_A": [[0.003, -0.006, 0.982], [-0.001, 1.362, 2.893], [1.918, 2.717, 2.894], [1.914, 4.097, 0.995], [-0.001, 0.003, 4.812], [-0.001, 1.359, 6.733], [1.92, 2.717, 6.733], [1.921, 4.073, 4.814], [-0.001, 0.001, 8.652], [-0.0, 1.359, 10.571], [1.919, 2.719, 10.569], [1.919, 4.077, 8.65], [0.0, -0.001, 12.49], [-0.001, 1.36, 14.406], [1.923, 2.708, 14.402], [1.921, 4.075, 12.488], [0.001, 5.458, 0.963], [-0.002, 6.795, 2.894], [1.918, 8.145, 2.892], [1.912, 9.496, 0.967], [-0.001, 5.429, 4.808], [-0.001, 6.792, 6.725], [1.92, 8.151, 6.728], [1.92, 9.512, 4.807], [-0.001, 5.435, 8.646], [-0.001, 6.79, 10.567], [1.919, 8.148, 10.572], [1.919, 9.507, 8.651], [-0.0, 5.433, 12.488], [-0.003, 6.811, 14.391], [1.924, 8.152, 14.418], [1.922, 9.506, 12.493], [3.838, -0.032, 0.983], [3.841, 1.359, 2.882], [5.763, 2.718, 2.896], [5.768, 4.099, 0.998], [3.84, 0.006, 4.808], [3.84, 1.359, 6.732], [5.761, 2.716, 6.736], [5.76, 4.072, 4.818], [3.84, 0.001, 8.652], [3.84, 1.361, 10.572], [5.762, 2.718, 10.571], [5.761, 4.076, 8.652], [3.84, 0.0, 12.49], [3.842, 1.349, 14.416], [5.758, 2.709, 14.404], [5.76, 4.076, 12.49], [3.84, 5.429, 1.009], [3.841, 6.796, 2.91], [5.763, 8.149, 2.889], [5.77, 9.5, 0.962], [3.841, 5.432, 4.821], [3.84, 6.793, 6.734], [5.761, 8.151, 6.727], [5.76, 9.512, 4.806], [3.84, 5.434, 8.65], [3.84, 6.792, 10.566], [5.761, 8.149, 10.571], [5.761, 9.507, 8.65], [3.84, 5.434, 12.481], [3.843, 6.79, 14.397], [5.758, 8.155, 14.413], [5.759, 9.51, 12.491], [-0.002, 10.865, 16.323], [7.663, 1.338, 18.247], [1.922, 2.712, 18.275], [1.943, 4.066, 16.31], [7.679, 0.001, 20.23], [0.004, 1.321, 22.218], [1.895, 2.735, 22.19], [1.885, 4.084, 20.227], [7.678, 5.436, 16.345], [0.006, 6.815, 18.3], [1.897, 8.183, 18.275], [1.915, 9.514, 16.34], [0.022, 5.484, 20.232], [0.001, 6.814, 22.174], [1.901, 8.181, 22.197], [1.936, 9.481, 20.232], [3.843, 10.859, 16.345], [3.86, 1.319, 18.289], [5.76, 2.686, 18.247], [5.739, 4.044, 16.331], [3.845, 10.827, 20.208], [3.837, 1.295, 22.187], [5.786, 2.712, 22.215], [5.803, 4.061, 20.198], [3.845, 5.416, 16.296], [3.837, 6.811, 18.23], [5.786, 8.173, 18.282], [5.767, 9.506, 16.342], [3.821, 5.433, 20.221], [3.843, 6.806, 22.219], [5.784, 8.176, 22.195], [5.746, 9.474, 20.236], [0.001, 10.859, 24.145], [7.663, 1.341, 26.062], [1.921, 2.71, 26.092], [1.937, 4.086, 24.147], [7.677, 0.005, 28.045], [0.005, 1.321, 30.037], [1.891, 2.743, 30.014], [1.884, 4.082, 28.046], [7.68, 5.459, 24.154], [0.005, 6.82, 26.119], [1.896, 8.18, 26.088], [1.907, 9.503, 24.148], [0.021, 5.48, 28.045], [0.003, 6.795, 30.001], [1.896, 8.18, 30.0], [1.935, 9.486, 28.038], [3.841, 10.826, 24.168], [3.861, 1.317, 26.092], [5.761, 2.687, 26.065], [5.746, 4.066, 24.169], [3.846, 10.832, 28.018], [3.835, 1.306, 29.994], [5.789, 2.718, 30.04], [5.803, 4.057, 28.018], [3.844, 5.412, 24.148], [3.838, 6.814, 26.068], [5.788, 8.173, 26.092], [5.777, 9.498, 24.146], [3.822, 5.43, 28.055], [3.839, 6.809, 30.048], [5.787, 8.172, 30.001], [5.748, 9.476, 28.044]]}, "run_times": ["r²SCAN+rVV10 relaxation of a strained layer in VASP, 2 runs (4 to 32 atoms): 40 to 772 s each on 16 vCPUs (AMD EPYC, Intel Xeon).", "r²SCAN and HSE06 levels of a strained layer in VASP, 2 runs (4 to 32 atoms): 31 to 1,083 s each on 16 vCPUs (Intel Xeon).", "r²SCAN levels of a strained layer, without and with spin–orbit coupling, in VASP, 2 runs (4 to 32 atoms): 21 to 299 s each on 16 vCPUs (AMD EPYC, Intel Xeon).", "r²SCAN relaxation of the superlattice in VASP (128 atoms): 665 s on 60 vCPUs (AMD EPYC)."]}